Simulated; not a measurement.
{"series": "Light atoms in amorphous Co₂₀Fe₆₀B₂₀", "what_changes": "the guest", "about": "These values are gathered from the members' own records, and the series may have further members that aren't given here. A pair of members is compared in the methods that have both. The methods disagree on it if two put it in opposite orders, each by more than any stated margin, and it's otherwise too close to tell if one is within that margin. Signs are counted likewise. A percentage is null where the mean size is within the margin. Agreement between methods doesn't show that they're right.", "quantities": [{"quantity": "the solution energy at a cell's lowest site, from the element's gas (or diamond, or α-boron), in eV", "methods_and_checks": [{"for": ["H"], "about": "Plane-wave PAW DFT in VASP 6.6.1, as means over periodic cells of 100 to 120 atoms that learned potentials quenched. The learned potential PET-OMat-S 1.0 mapped the guest's sites and hops. PBEsol chose among them, and relaxed the lowest site and the highest saddle. r²SCAN and RPBE are single points on those structures, scaled to their own volumes of the host, and may themselves prefer others. r²SCAN overstates this host's moments. No value includes vibrations, and the search can miss a lower site or chain. Between the cells of one glass, the activation energy of diffusion has a standard deviation of about 15%. The solution energy's is 0.06 eV for H in alloys and 0.2 eV in nitrides and carbides (of a typical 0.4 eV), 0.2 to 0.3 eV for N, O and F (about 10%), 0.3 to 0.4 eV for B, C and Cl (35 to 50%), and 0.2, 0.45 and 0.7 eV for He, S and Ar (about 20%). Br's is 0.7 eV, as large as its typical value. A smaller difference between two hosts may be chance. Its check against measurements missed. With zero-point terms, the main method's activation energies for H's hops in Pd–Si, Pd–Cu–Si and Fe–Ni–B were off by +32, +43 and −3%, or 26% on average, for a mark of 25% that was set beforehand. Four of those six measurements are of local hops, and against the two of long-range diffusion ours are about 50 and 80% too high. Near room temperature D was too low in all four glasses, by about 4 times (Fe–Ni–B), 30 (Pd–Si), several hundred or more (Ni–P) and 10⁵ (Ni–Zr, whose samples had less Zr and a few per cent of H). As effective barriers those are 34% too high on average, for the same mark, and their differences between the glasses were worse than a guess of none. In Pd–Si, r²SCAN's solution energy matched one that we derived from an isotherm, which is unsure by about 30%, while PBEsol's was 140% deeper and RPBE's about zero. The measured Fe–Ni glasses mostly had P or Mo too. A sample's H may fill its deepest sites, and against heavily loaded Ni–Zr and Ti–Ni our activation energies are about 70% higher."}, {"for": ["B"], "about": "Plane-wave PAW DFT in VASP 6.6.1, as means over periodic cells of 100 to 120 atoms that learned potentials quenched. The learned potential PET-OMat-S 1.0 mapped the guest's sites and hops. PBEsol chose among them, and relaxed the lowest site and the highest saddle. r²SCAN and RPBE are single points on those structures, scaled to their own volumes of the host, and may themselves prefer others. r²SCAN overstates this host's moments. No value includes vibrations, and the search can miss a lower site or chain. Between the cells of one glass, the activation energy of diffusion has a standard deviation of about 15%. The solution energy's is 0.06 eV for H in alloys and 0.2 eV in nitrides and carbides (of a typical 0.4 eV), 0.2 to 0.3 eV for N, O and F (about 10%), 0.3 to 0.4 eV for B, C and Cl (35 to 50%), and 0.2, 0.45 and 0.7 eV for He, S and Ar (about 20%). Br's is 0.7 eV, as large as its typical value. A smaller difference between two hosts may be chance. Its check against one experiment passed, which shows little. For B in a Ti–Ni glass, r²SCAN's activation energy of diffusion was 19% too low, and the effective barrier from D at 644 K was 3% too high, for marks of 25% that were set beforehand. That measurement was known to us, and the glass's own atoms probably move with the B. No other host or quantity was checked."}, {"for": ["C", "N", "Cl"], "about": "Plane-wave PAW DFT in VASP 6.6.1, as means over periodic cells of 100 to 120 atoms that learned potentials quenched. The learned potential PET-OMat-S 1.0 mapped the guest's sites and hops. PBEsol chose among them, and relaxed the lowest site and the highest saddle. r²SCAN and RPBE are single points on those structures, scaled to their own volumes of the host, and may themselves prefer others. r²SCAN overstates this host's moments. No value includes vibrations, and the search can miss a lower site or chain. Between the cells of one glass, the activation energy of diffusion has a standard deviation of about 15%. The solution energy's is 0.06 eV for H in alloys and 0.2 eV in nitrides and carbides (of a typical 0.4 eV), 0.2 to 0.3 eV for N, O and F (about 10%), 0.3 to 0.4 eV for B, C and Cl (35 to 50%), and 0.2, 0.45 and 0.7 eV for He, S and Ar (about 20%). Br's is 0.7 eV, as large as its typical value. A smaller difference between two hosts may be chance. This sort of case hasn't been checked against measurements. For H in metallic glasses, the same calculation mostly gave barriers that were too high, by 30 to 80%, and too low a D."}], "members": [{"member": "H"}, {"member": "B"}, {"member": "C"}, {"member": "N"}, {"member": "Cl"}]}, {"quantity": "the activation energy of permeation: the highest saddle on the lowest endless chain, from the element's gas (or diamond, or α-boron), in eV", "methods_and_checks": [{"for": ["H"], "about": "Plane-wave PAW DFT in VASP 6.6.1, as means over periodic cells of 100 to 120 atoms that learned potentials quenched. The learned potential PET-OMat-S 1.0 mapped the guest's sites and hops. PBEsol chose among them, and relaxed the lowest site and the highest saddle. r²SCAN and RPBE are single points on those structures, scaled to their own volumes of the host, and may themselves prefer others. r²SCAN overstates this host's moments. No value includes vibrations, and the search can miss a lower site or chain. Between the cells of one glass, the activation energy of diffusion has a standard deviation of about 15%. The solution energy's is 0.06 eV for H in alloys and 0.2 eV in nitrides and carbides (of a typical 0.4 eV), 0.2 to 0.3 eV for N, O and F (about 10%), 0.3 to 0.4 eV for B, C and Cl (35 to 50%), and 0.2, 0.45 and 0.7 eV for He, S and Ar (about 20%). Br's is 0.7 eV, as large as its typical value. A smaller difference between two hosts may be chance. Its check against measurements missed. With zero-point terms, the main method's activation energies for H's hops in Pd–Si, Pd–Cu–Si and Fe–Ni–B were off by +32, +43 and −3%, or 26% on average, for a mark of 25% that was set beforehand. Four of those six measurements are of local hops, and against the two of long-range diffusion ours are about 50 and 80% too high. Near room temperature D was too low in all four glasses, by about 4 times (Fe–Ni–B), 30 (Pd–Si), several hundred or more (Ni–P) and 10⁵ (Ni–Zr, whose samples had less Zr and a few per cent of H). As effective barriers those are 34% too high on average, for the same mark, and their differences between the glasses were worse than a guess of none. In Pd–Si, r²SCAN's solution energy matched one that we derived from an isotherm, which is unsure by about 30%, while PBEsol's was 140% deeper and RPBE's about zero. The measured Fe–Ni glasses mostly had P or Mo too. A sample's H may fill its deepest sites, and against heavily loaded Ni–Zr and Ti–Ni our activation energies are about 70% higher."}, {"for": ["B"], "about": "Plane-wave PAW DFT in VASP 6.6.1, as means over periodic cells of 100 to 120 atoms that learned potentials quenched. The learned potential PET-OMat-S 1.0 mapped the guest's sites and hops. PBEsol chose among them, and relaxed the lowest site and the highest saddle. r²SCAN and RPBE are single points on those structures, scaled to their own volumes of the host, and may themselves prefer others. r²SCAN overstates this host's moments. No value includes vibrations, and the search can miss a lower site or chain. Between the cells of one glass, the activation energy of diffusion has a standard deviation of about 15%. The solution energy's is 0.06 eV for H in alloys and 0.2 eV in nitrides and carbides (of a typical 0.4 eV), 0.2 to 0.3 eV for N, O and F (about 10%), 0.3 to 0.4 eV for B, C and Cl (35 to 50%), and 0.2, 0.45 and 0.7 eV for He, S and Ar (about 20%). Br's is 0.7 eV, as large as its typical value. A smaller difference between two hosts may be chance. Its check against one experiment passed, which shows little. For B in a Ti–Ni glass, r²SCAN's activation energy of diffusion was 19% too low, and the effective barrier from D at 644 K was 3% too high, for marks of 25% that were set beforehand. That measurement was known to us, and the glass's own atoms probably move with the B. No other host or quantity was checked."}, {"for": ["C", "N", "Cl"], "about": "Plane-wave PAW DFT in VASP 6.6.1, as means over periodic cells of 100 to 120 atoms that learned potentials quenched. The learned potential PET-OMat-S 1.0 mapped the guest's sites and hops. PBEsol chose among them, and relaxed the lowest site and the highest saddle. r²SCAN and RPBE are single points on those structures, scaled to their own volumes of the host, and may themselves prefer others. r²SCAN overstates this host's moments. No value includes vibrations, and the search can miss a lower site or chain. Between the cells of one glass, the activation energy of diffusion has a standard deviation of about 15%. The solution energy's is 0.06 eV for H in alloys and 0.2 eV in nitrides and carbides (of a typical 0.4 eV), 0.2 to 0.3 eV for N, O and F (about 10%), 0.3 to 0.4 eV for B, C and Cl (35 to 50%), and 0.2, 0.45 and 0.7 eV for He, S and Ar (about 20%). Br's is 0.7 eV, as large as its typical value. A smaller difference between two hosts may be chance. This sort of case hasn't been checked against measurements. For H in metallic glasses, the same calculation mostly gave barriers that were too high, by 30 to 80%, and too low a D."}], "members": [{"member": "H"}, {"member": "B"}, {"member": "C"}, {"member": "N"}, {"member": "Cl"}]}, {"quantity": "the activation energy of diffusion: the highest saddle on the lowest endless chain, over the lowest site, in eV", "methods_and_checks": [{"for": ["H"], "about": "Plane-wave PAW DFT in VASP 6.6.1, as means over periodic cells of 100 to 120 atoms that learned potentials quenched. The learned potential PET-OMat-S 1.0 mapped the guest's sites and hops. PBEsol chose among them, and relaxed the lowest site and the highest saddle. r²SCAN and RPBE are single points on those structures, scaled to their own volumes of the host, and may themselves prefer others. r²SCAN overstates this host's moments. No value includes vibrations, and the search can miss a lower site or chain. Between the cells of one glass, the activation energy of diffusion has a standard deviation of about 15%. The solution energy's is 0.06 eV for H in alloys and 0.2 eV in nitrides and carbides (of a typical 0.4 eV), 0.2 to 0.3 eV for N, O and F (about 10%), 0.3 to 0.4 eV for B, C and Cl (35 to 50%), and 0.2, 0.45 and 0.7 eV for He, S and Ar (about 20%). Br's is 0.7 eV, as large as its typical value. A smaller difference between two hosts may be chance. Its check against measurements missed. With zero-point terms, the main method's activation energies for H's hops in Pd–Si, Pd–Cu–Si and Fe–Ni–B were off by +32, +43 and −3%, or 26% on average, for a mark of 25% that was set beforehand. Four of those six measurements are of local hops, and against the two of long-range diffusion ours are about 50 and 80% too high. Near room temperature D was too low in all four glasses, by about 4 times (Fe–Ni–B), 30 (Pd–Si), several hundred or more (Ni–P) and 10⁵ (Ni–Zr, whose samples had less Zr and a few per cent of H). As effective barriers those are 34% too high on average, for the same mark, and their differences between the glasses were worse than a guess of none. In Pd–Si, r²SCAN's solution energy matched one that we derived from an isotherm, which is unsure by about 30%, while PBEsol's was 140% deeper and RPBE's about zero. The measured Fe–Ni glasses mostly had P or Mo too. A sample's H may fill its deepest sites, and against heavily loaded Ni–Zr and Ti–Ni our activation energies are about 70% higher."}, {"for": ["B"], "about": "Plane-wave PAW DFT in VASP 6.6.1, as means over periodic cells of 100 to 120 atoms that learned potentials quenched. The learned potential PET-OMat-S 1.0 mapped the guest's sites and hops. PBEsol chose among them, and relaxed the lowest site and the highest saddle. r²SCAN and RPBE are single points on those structures, scaled to their own volumes of the host, and may themselves prefer others. r²SCAN overstates this host's moments. No value includes vibrations, and the search can miss a lower site or chain. Between the cells of one glass, the activation energy of diffusion has a standard deviation of about 15%. The solution energy's is 0.06 eV for H in alloys and 0.2 eV in nitrides and carbides (of a typical 0.4 eV), 0.2 to 0.3 eV for N, O and F (about 10%), 0.3 to 0.4 eV for B, C and Cl (35 to 50%), and 0.2, 0.45 and 0.7 eV for He, S and Ar (about 20%). Br's is 0.7 eV, as large as its typical value. A smaller difference between two hosts may be chance. Its check against one experiment passed, which shows little. For B in a Ti–Ni glass, r²SCAN's activation energy of diffusion was 19% too low, and the effective barrier from D at 644 K was 3% too high, for marks of 25% that were set beforehand. That measurement was known to us, and the glass's own atoms probably move with the B. No other host or quantity was checked."}, {"for": ["C", "N", "Cl"], "about": "Plane-wave PAW DFT in VASP 6.6.1, as means over periodic cells of 100 to 120 atoms that learned potentials quenched. The learned potential PET-OMat-S 1.0 mapped the guest's sites and hops. PBEsol chose among them, and relaxed the lowest site and the highest saddle. r²SCAN and RPBE are single points on those structures, scaled to their own volumes of the host, and may themselves prefer others. r²SCAN overstates this host's moments. No value includes vibrations, and the search can miss a lower site or chain. Between the cells of one glass, the activation energy of diffusion has a standard deviation of about 15%. The solution energy's is 0.06 eV for H in alloys and 0.2 eV in nitrides and carbides (of a typical 0.4 eV), 0.2 to 0.3 eV for N, O and F (about 10%), 0.3 to 0.4 eV for B, C and Cl (35 to 50%), and 0.2, 0.45 and 0.7 eV for He, S and Ar (about 20%). Br's is 0.7 eV, as large as its typical value. A smaller difference between two hosts may be chance. This sort of case hasn't been checked against measurements. For H in metallic glasses, the same calculation mostly gave barriers that were too high, by 30 to 80%, and too low a D."}], "members": [{"member": "H"}, {"member": "B"}, {"member": "C"}, {"member": "N"}, {"member": "Cl"}]}]}